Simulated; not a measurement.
{"material": "amorphous Si₃₇B₂₇Al₂₄Zn₁₂ oxide", "family": "silicate glasses and oxynitrides", "design": {"base": "Si", "second": "B", "second_percent": 27, "third": "Zn", "third_percent": 12, "fourth": "Al", "fourth_percent": 24, "nitrogen": 0}, "nominal_atomic_percent": {"Al": 9.14, "B": 10.29, "O": 61.9, "Si": 14.1, "Zn": 4.57}, "method": "One cell of this glass, which learned potentials quenched from the melt and DFT then relaxed. One cell's values scatter about the glass's. Springs kept the hot anions from pairing. So fast a quench leaves more disorder than a real glass has, and the composition may really crystallise or unmix. VASP then calculated the cells in r²SCAN+rVV10 at one k-point, without spin. A cell counts as relaxed if no force is over 0.15 eV/Å. A learned potential proposes how the ions follow a strain or a field, and directions in which it slides are pinned. That can leave one cell's modulus a fifth too high. The moduli are Voigt's averages, an upper bound. Neighbours are counted within 1.32 times the cation's usual distance to its three nearest anions, and their means are over the cations. The mean bond length averages each kind of bond's median. The formation energy is from the elements' crystals and molecules, whose runs had their own cutoff and k-meshes, with no correction. The electrons' responses are plain r²SCAN's. The spectrum is of independent electrons on a finer mesh, with the empty bands raised by HSE06's shift. Tauc's line is fitted where α is 30,000 to 200,000 per cm, and no gap is given where it ends well below the cells' lowest transitions. The index is at 633 nm, from ε∞ in a finite field, with that spectrum's dispersion.", "check_against_measurements": {"summary": "Against measurements on dense films and bulk glasses of oxides and oxynitrides, this method's mean error, and its root-mean-square error in a change, were: density 1% low and 5% (45 cases); Young's modulus 18% low and 21% (29 cases); index 1% high and 3% (34 cases); dielectric constant κ 3% low and 37% (76 cases); Tauc gap 13% low and 23% (31 cases, and 1 with no value). Over amorphous materials of all sorts, they were 1% high and 2% for 50 bond lengths, and 1% high and 13% for 53 coordination numbers. No formation energy or thermal conductivity was compared.", "properties": {"density": {"bar": "met", "least_change_taken_as_resolved": "12%"}, "Young's modulus": {"bar": "missed, with an error in a change of 21% (23% among films), against a bar of 11% and 64% for predicting no change", "least_change_taken_as_resolved": "26%"}, "refractive index": {"bar": "missed, with an error in a change of 4.1% among films, against a bar of 3.5% and 19% for predicting no change", "least_change_taken_as_resolved": "7%"}, "dielectric constant κ": {"bar": "missed, with an error in a change of 37% (45% among films), against a bar of 15% and 90% for predicting no change", "least_change_taken_as_resolved": "57%"}, "Tauc gap": {"bar": "missed, with an error in a change of 23%, against a bar of 9% and 39% for predicting no change", "least_change_taken_as_resolved": "26%"}, "mean bond length": {"bar": "missed, with an error in a change of 2.7% among films, against a bar of 2% and 22% for predicting no change", "least_change_taken_as_resolved": "4%"}, "mean coordination number": {"bar": "missed, with an error in a change of 13% (15% among films), against a bar of 10% and 69% for predicting no change", "least_change_taken_as_resolved": "17%"}}}, "atoms_in_the_cell": {"Al": 9, "B": 9, "O": 60, "Si": 14, "Zn": 5}, "density_g_per_cm3": 2.722, "youngs_modulus_gpa": 72.49, "mean_coordination": 3.838, "mean_bond_length_angstrom": 1.676, "formation_energy_ev_per_atom": -2.777, "bulk_modulus_gpa": 51.286, "shear_modulus_gpa": 28.665, "failures": [], "structure_from_the_learned_potential": {"cubic_cell_side_angstrom": 10.753, "positions_angstrom": {"Al": [[5.501, 4.688, 10.547], [8.195, 3.119, 10.567], [1.074, 10.68, 5.252], [5.324, 1.651, 4.829], [3.565, 1.296, 1.008], [0.564, 6.841, 8.558], [10.205, 10.071, 8.031], [2.864, 2.777, 5.363], [8.241, 7.993, 1.744]], "B": [[3.757, 8.691, 10.625], [3.333, 0.454, 3.449], [7.364, 10.706, 8.239], [6.235, 8.212, 10.472], [7.071, 6.557, 8.871], [8.284, 5.493, 6.814], [4.939, 3.03, 7.244], [0.064, 8.126, 0.313], [0.274, 8.21, 6.278]], "O": [[10.338, 2.838, 5.32], [8.607, 4.715, 0.601], [2.827, 9.387, 9.921], [4.052, 6.879, 6.282], [6.883, 0.99, 9.012], [9.681, 7.547, 0.775], [2.261, 10.488, 3.848], [7.981, 6.475, 2.548], [10.567, 5.343, 9.176], [6.124, 4.949, 1.478], [5.449, 5.75, 4.534], [5.738, 4.076, 6.861], [1.284, 4.515, 0.875], [0.394, 3.0, 7.81], [4.094, 0.151, 2.339], [1.991, 0.728, 0.582], [7.191, 7.736, 9.602], [3.534, 2.951, 1.567], [0.974, 7.509, 2.998], [10.369, 2.757, 2.758], [3.789, 4.795, 10.551], [3.55, 8.323, 1.166], [1.837, 3.395, 4.086], [4.458, 2.149, 6.293], [3.336, 5.325, 2.344], [8.572, 10.213, 8.471], [6.608, 8.485, 1.037], [10.539, 8.264, 7.61], [1.804, 6.345, 7.505], [10.49, 7.284, 5.425], [10.448, 0.501, 6.678], [8.348, 1.164, 3.529], [8.573, 1.947, 1.01], [4.342, 7.992, 3.721], [4.78, 2.683, 8.537], [10.535, 10.509, 4.005], [6.295, 5.582, 9.335], [7.652, 5.183, 5.633], [10.611, 5.155, 3.861], [8.284, 9.872, 5.251], [3.714, 1.605, 4.106], [2.062, 6.204, 4.874], [8.927, 3.222, 9.044], [6.193, 8.246, 5.515], [5.92, 0.057, 4.753], [0.803, 7.536, 10.117], [1.21, 9.104, 5.935], [6.541, 10.261, 7.226], [0.584, 10.53, 9.218], [4.76, 0.98, 10.571], [8.62, 9.377, 2.68], [7.978, 3.744, 2.908], [0.568, 9.35, 0.807], [7.815, 6.414, 7.715], [5.847, 3.303, 4.358], [9.462, 4.846, 6.987], [3.082, 4.287, 6.306], [6.398, 3.09, 10.411], [4.978, 8.449, 10.013], [1.74, 1.499, 5.99]], "Si": [[4.987, 7.285, 5.022], [10.025, 4.087, 8.3], [8.814, 2.368, 2.532], [7.704, 5.033, 1.951], [1.536, 10.242, 10.445], [0.263, 2.031, 6.542], [0.268, 3.57, 3.994], [5.66, 1.837, 9.605], [0.609, 6.532, 4.26], [6.201, 4.569, 5.384], [2.75, 5.868, 6.315], [8.909, 10.418, 3.849], [6.725, 9.769, 5.703], [2.847, 4.397, 1.066]], "Zn": [[0.863, 9.448, 2.742], [2.905, 7.135, 2.614], [5.024, 9.093, 2.224], [10.483, 5.409, 0.418], [4.85, 4.308, 2.871]]}}, "structure_relaxed_by_dft": {"cubic_cell_side_angstrom": 10.721, "positions_angstrom": {"Al": [[5.469, 4.699, 10.51], [8.151, 3.114, 10.523], [1.089, 10.634, 5.246], [5.318, 1.626, 4.808], [3.56, 1.295, 1.002], [0.566, 6.824, 8.55], [10.156, 10.028, 8.016], [2.867, 2.755, 5.357], [8.219, 7.978, 1.746]], "B": [[3.754, 8.681, 10.578], [3.329, 0.439, 3.434], [7.328, 10.676, 8.221], [6.232, 8.204, 10.421], [7.06, 6.548, 8.825], [8.283, 5.49, 6.765], [4.923, 3.038, 7.216], [0.076, 8.107, 0.325], [0.268, 8.172, 6.264]], "O": [[10.301, 2.82, 5.305], [8.555, 4.709, 0.592], [2.82, 9.394, 9.89], [4.047, 6.854, 6.269], [6.855, 1.025, 8.955], [9.66, 7.52, 0.787], [2.263, 10.438, 3.84], [7.951, 6.468, 2.556], [10.537, 5.333, 9.168], [6.086, 4.944, 1.479], [5.436, 5.721, 4.508], [5.758, 4.057, 6.828], [1.251, 4.499, 0.882], [0.411, 3.0, 7.791], [4.092, 0.147, 2.32], [1.978, 0.757, 0.582], [7.195, 7.726, 9.561], [3.529, 2.946, 1.568], [0.971, 7.484, 2.981], [10.341, 2.724, 2.739], [3.757, 4.784, 10.511], [3.556, 8.293, 1.148], [1.837, 3.373, 4.087], [4.462, 2.132, 6.273], [3.313, 5.306, 2.345], [8.53, 10.171, 8.474], [6.602, 8.471, 1.026], [10.494, 8.225, 7.601], [1.787, 6.316, 7.486], [10.44, 7.261, 5.398], [10.403, 0.492, 6.672], [8.309, 1.168, 3.537], [8.517, 1.942, 1.003], [4.332, 7.974, 3.713], [4.735, 2.707, 8.513], [10.51, 10.489, 4.012], [6.269, 5.586, 9.302], [7.659, 5.165, 5.583], [10.57, 5.128, 3.827], [8.27, 9.847, 5.267], [3.705, 1.593, 4.094], [2.045, 6.166, 4.87], [8.885, 3.225, 8.999], [6.202, 8.188, 5.501], [5.896, 0.023, 4.734], [0.821, 7.525, 10.099], [1.212, 9.063, 5.934], [6.503, 10.212, 7.217], [0.566, 10.505, 9.193], [4.743, 0.974, 10.528], [8.592, 9.35, 2.695], [7.959, 3.743, 2.909], [0.572, 9.338, 0.818], [7.792, 6.399, 7.664], [5.847, 3.269, 4.332], [9.467, 4.848, 6.955], [3.102, 4.258, 6.306], [6.36, 3.1, 10.379], [4.976, 8.448, 9.959], [1.739, 1.482, 5.985]], "Si": [[4.978, 7.251, 5.004], [10.005, 4.086, 8.277], [8.779, 2.361, 2.523], [7.665, 5.029, 1.95], [1.523, 10.235, 10.419], [0.258, 2.017, 6.533], [0.269, 3.546, 3.973], [5.627, 1.852, 9.566], [0.6, 6.504, 4.239], [6.209, 4.545, 5.343], [2.748, 5.84, 6.307], [8.886, 10.395, 3.861], [6.706, 9.716, 5.698], [2.819, 4.389, 1.062]], "Zn": [[0.862, 9.421, 2.744], [2.906, 7.118, 2.588], [5.033, 9.059, 2.219], [10.423, 5.415, 0.452], [4.814, 4.245, 2.852]]}}, "run_times": ["melt and quench on the learned potential PET-MAD-S 1.6 (with VASP's single points, to correct its pressure), 6 runs (97 to 102 atoms): 2,812 to 7,264 s each on 4 vCPUs (AMD EPYC, Intel Xeon).", "r²SCAN+rVV10 relaxation in VASP, 6 runs (97 to 102 atoms): 422 to 1,512 s each on 16 vCPUs (AMD EPYC, Intel Xeon).", "r²SCAN response to a field in VASP, 4 runs (97 to 102 atoms): 1,386 to 2,383 s each on 16 vCPUs (AMD EPYC).", "r²SCAN response to a field in VASP (again, by damped steps, as the Born charges had missed their sum rule) (102 atoms): 2,313 s on 16 vCPUs (AMD EPYC).", "r²SCAN+rVV10 force constants in VASP, 4 runs (97 to 102 atoms): 882 to 1,664 s each on 16 vCPUs (AMD EPYC, Intel Xeon).", "r²SCAN+rVV10 elastic constants in VASP, 6 runs (97 to 102 atoms): 1,958 to 2,982 s each on 16 vCPUs (AMD EPYC).", "HSE06 levels in VASP, 4 runs (97 to 102 atoms): 141 to 185 s each on 16 vCPUs (AMD EPYC, Intel Xeon).", "r²SCAN optical spectrum in VASP, 4 runs (97 to 102 atoms): 321 to 1,005 s each on 16 vCPUs (AMD EPYC, Intel Xeon)."]}